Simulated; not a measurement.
{"formula": "NbB2", "space_group": "P6/mmm", "property": "relaxed structure and ground state", "method": {"name": "rev-vdW-DF2", "program": "VASP 6.6.1", "in_general": "The crystal is relaxed with density functional theory in VASP, a plane-wave PAW code, using rev-vdW-DF2, a nonlocal van der Waals functional, with spin. DFT starts from a learned potential's guess (PET-MAD or PET-OMat) where that lies near the starting structure, and from the starting structure too where the guess goes far. A few collinear magnetic orders are tried wherever a moment survives, and the relaxation keeps the starting symmetry unless such an order lowers it. All this is at 0 K, for perfectly ordered crystals, without zero-point energy, spin–orbit coupling or a Hubbard U. VASP gives the energies, forces and stresses, and our own optimiser moves the atoms and the cell, with the stress corrected for the finite cutoff."}, "structure": {"cell": {"a": 3.103, "c": 3.324}, "sites": [["Nb", "1a", 0, 0, 0], ["B", "2d", "1/3", "2/3", 0.5]], "relaxed_in": "rev-vdW-DF2", "starting_structure": "a calculated one from the Materials Project", "before_relaxation": {"space_group": "P6/mmm", "cell": {"a": 3.111, "c": 3.345}, "sites": [["Nb", "1a", 0, 0, 0], ["B", "2d", "1/3", "2/3", 0.5]]}}, "values": {"volume_Å3_per_atom": 9.24, "density_g_per_cm3": 6.86, "formation_energy_eV_per_atom": -0.738, "band_gap_eV": 0.0, "magnetic_order": "none"}, "notes_on_the_results": {"notes": ["Relaxed NbB₂: space group P6/mmm, 3 atoms in the primitive cell, 9.24 Å³ per atom, 6.86 g/cm³", "Neighbours: Nb has 12 B at 2.44 Å and 8 Nb (6 at 3.10 and 2 at 3.32 Å). B has 3 B at 1.79 Å and 6 Nb at 2.44 Å.", "Formation energy: −0.738 eV per atom, from bcc Nb (space group Im-3m) and α-rhombohedral B (space group R-3m).", "Magnetism: no moments. No lower state came from starting with parallel spins.", "Band gap (rev-vdW-DF2): none, so it is a metal. The density of states at the Fermi level, averaged over about 0.1 eV, is 0.35 per eV per atom."]}, "run_times": {"this_calculation": ["VASP, rev-vdW-DF2 single point, 3 runs (3 atoms, light settings): from 14 s (10×10×10 k-mesh, spin-polarised) to 19 s (10×10×10 k-mesh) on 16 vCPUs, summing to 50 s.", "The learned potential PET-OMat, finite-difference Hessian to precondition DFT's relaxation, 2 runs (3 atoms): 8 to 9 s each on 4 vCPUs (Intel Xeon).", "VASP, rev-vdW-DF2 relaxation, 2 runs (3 atoms): 43 s (900 k-points, 4 steps) and 66 s (4,624 k-points, 3 steps) on 16 vCPUs (AMD EPYC).", "VASP, rev-vdW-DF2 single point with band energies (3 atoms, 2,028 k-points, bands at 317 k-points): 46 s on 16 vCPUs (AMD EPYC).", "Together these used 56 vCPU-minutes."]}}